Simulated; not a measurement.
{"step": "CCHCHCCHC* → CCHCHC* + CHC*", "face": "C54-TiSi₂(111)", "about": "Part of a network of reactions for the thermal atomic layer deposition of TiSi2 on itself. The slab was cut from the crystal at rev-vdW-DF2's lattice (a = 4.805, b = 8.267, c = 8.541 Å), and is 6.9 Å thick, with its lowest 42% of atoms held and Si outermost. In rev-vdW-DF2 it had the lowest surface energy of 26 endings of 9 low-index faces that aren't polar, each in its smallest cell, at chemical potentials midway between those of the film's equilibria with its two neighbouring solids. In rev-vdW-DF2's tests of this slab with Cl, CO and an adatom, a finer k-mesh than the energies' moved an energy of adsorption by up to 0.01 eV (1.1%), a wider cell (where the site was the same) by 0.006 eV (0.5%), and more held layers by 0.04 eV (3.5%), where the percentages are of those energies' mean size. The film is taken to be this form of the crystal, though it may grow in another, or be amorphous.", "method": "Plane-wave PAW DFT in our DFT code. rev-vdW-DF2 made the structures and vibrations, from starts that learned potentials proposed, and r²SCAN+rVV10, optB88-vdW and RPBE are single points on those structures. optB88-vdW is close kin to rev-vdW-DF2, so their agreement shows little, and RPBE has no dispersion, so it binds large fragments too weakly. A star marks what is adsorbed. Each fragment is alone in its cell on a clean face, where a film that grows is crowded and rough. Energies are electronic, with no zero-point energy unless they say so. The slab is Ti24Si48, with its lowest 30 atoms held, in a cell of 1.36 nm² by 22.5 Å, with a dipole correction. Its k-mesh is 2×2 shifted for structures and 3×3 for energies, which are extrapolated from a Gaussian smearing of 0.2 eV. Each energy had a search for lower electronic states. rev-vdW-DF2's also tested for a magnet, and the other methods have spin only where it found one. Wavenumbers are with the slab held still, so by the reduced mass the stretch of a bond to one of its atoms is too low, by up to about half where that atom is much the lighter. Reactants and products are each at their lowest found, and apart, from runs that aren't among those timed here. Atoms count as bonded within 1.22 times the sum of their covalent radii plus 0.1 Å, and hollows of different stacking aren't told apart.", "search": "The learned potential PET-MAD began 18 scans and 40 guesses with the bonds half made, and refined the lowest, which it also tried at 24 other places. Another learned potential climbed from 32 copies of the lowest tops. DFT tried 2 of the lowest paths, and a lower one may exist. Moves between sites and conformers are taken to be faster than the step. One calculator jumped between all these structures, which is the likely cause of any warning on its trajectory's energy.", "known_errors": ["Against 15 barriers of small molecules on Ru, Rh, Ir and NiAl, derived from measurements (three are those of functionals that match molecular beams, one of them RPBE), the mean absolute error was 0.41 eV (46% of the mean size) in rev-vdW-DF2, 0.50 (55%) in r²SCAN+rVV10, 0.35 (39%) in optB88-vdW and 0.16 (18%) in RPBE. On average rev-vdW-DF2 put the 7 from the gas 0.56 eV (77%) too low, the 5 splittings on the surface 0.29 eV (31%) too low and the 3 recombinations 0.28 eV (22%) too high. In rev-vdW-DF2, 29 differences between them of over 0.2 eV (0.87 on average) were 58% off, and 86% had the right sign. So rev-vdW-DF2 missed our pass mark (0.2 eV and 25%, with differences under 50% off and 85% right in sign). RPBE met it. Trends between faces are barely tested. No measured case had a halogen, a precursor or a large ligand, or was on Mo or a silicide.", "A random 162 steps were searched again on PET-MAD alone, about three times as hard and from another seed. In rev-vdW-DF2 its top was over 0.1 eV lower (about 14% of a typical barrier) in 24, and that much higher in 11. Only 10 of the lower ones were converged saddles that lead to the products, and those were at most 0.5 eV lower.", "As a test of the program alone, VASP made r²SCAN+rVV10 single points on the same structures for 1099 steps of smaller fragments without spin. Its barriers differed from our DFT code's by a mean 0.004 eV (0.6% of their mean size), and by at most 0.03."], "outcome": "The top is a saddle that was converged on DFT's forces, with a negative curvature along its mode. DFT relaxations from its two sides gave the structures before and after it. Those could stop at 0.05 eV/Å, so either may be a shelf and no true minimum.", "top_above_the_reactants_eV": {"rev-vdW-DF2": 1.95, "r²SCAN+rVV10": 2.13, "optB88-vdW": 1.8, "RPBE": 1.89, "range": "0.33 eV, 17% of their mean size (0.33 eV without RPBE)"}, "reaction_energy_eV": {"rev-vdW-DF2": 0.71, "r²SCAN+rVV10": 0.81, "optB88-vdW": 0.68, "RPBE": 0.7, "range": "0.13 eV, 18% of their mean size (0.13 eV without RPBE)", "signs": "agree"}, "rates": {"about": "By transition-state theory, at kT/h over the highest in free energy of the top and the two sides, with no tunnelling, diffusion or count of equivalent paths. Where two fragments meet, a constant is per site, and is to be multiplied by both coverages. The adsorbate's atoms vibrate harmonically on a rigid slab, with imaginary modes and those under 50 cm⁻¹ raised to that, which understates the entropy of what is loosely bound.", "°C": [200, 300, 400], "forward": {"rev-vdW-DF2_zero_point_change_to_the_top_eV": -0.12, "rev-vdW-DF2_prefactor_over_the_top_at_300_°C_per_s": "1.9e+13", "log10_rate_constant_per_s": {"rev-vdW-DF2": [-6.3, -2.8, -0.3], "r²SCAN+rVV10": [-8.2, -4.4, -1.7], "optB88-vdW": [-4.7, -1.4, 0.8], "RPBE": [-5.7, -2.3, 0.1], "range": [3.5, 3.0, 2.5], "range_without_RPBE": [3.5, 3.0, 2.5]}}, "backward": {"rev-vdW-DF2_zero_point_change_to_the_top_eV": -0.05, "rev-vdW-DF2_prefactor_over_the_top_at_300_°C_per_s": "1.8e+13", "log10_rate_constant_per_s": {"rev-vdW-DF2": [0.5, 2.8, 4.4], "r²SCAN+rVV10": [-0.3, 2.1, 3.8], "optB88-vdW": [1.8, 3.9, 5.3], "RPBE": [1.0, 3.2, 4.8], "range": [2.1, 1.8, 1.5], "range_without_RPBE": [2.1, 1.8, 1.5]}}}, "in_rev-vdW-DF2": {"apart": {"CCHCHCCHC*": "C to 2 Si and 2 Ti (×2); C to 1 Si and 1 Ti; C to 1 Ti (×2)", "CHC*": "C to 2 Si and 2 Ti; C to 1 Si and 2 Ti", "CCHCHC*": "C to 3 Si and 2 Ti; C to 1 Ti (×2); C to 2 Si and 1 Ti"}, "along_the_path": {"before": {"eV_against_the_top_on_the_structures_mesh": -1.41, "parting_C2–C4_Å": 1.42, "bonded": "C to 2 Si and 2 Ti (×2); C to 1 Si and 1 Ti (×2)"}, "top": {"eV_against_the_top_on_the_structures_mesh": 0.0, "parting_C2–C4_Å": 2.07, "bonded": "C to 1 Si and 3 Ti; C to 1 Si and 1 Ti (×2); C to 2 Si and 2 Ti"}, "after": {"eV_against_the_top_on_the_structures_mesh": -0.42, "parting_C2–C4_Å": 2.9, "bonded": "C to 1 Si and 3 Ti; C to 1 Si and 1 Ti; C to 2 Si and 2 Ti (×2); C to 1 Si"}}, "at_the_top": {"bonds_to_the_slab_Å": {"C1–Si(s)": [1.89], "C1–Ti(s)": [2.17, 2.26, 2.52], "C2–Si(s)": [1.88], "C2–Ti(s)": [2.46], "C4–Ti(s)": [1.95], "C4–Si(s)": [1.98], "C9–Si(s)": [1.89, 1.93], "C9–Ti(s)": [2.27, 2.34]}, "own_bonds_Å": {"C1–C2": 1.45, "C2–H3": 1.1, "C4–C5": 1.44, "C5–H6": 1.1, "C5–C7": 1.38, "C7–H8": 1.1, "C7–C9": 1.48}, "bader_charge_e": -4.64, "bader_charges_e": {"C1": -1.35, "C2": -0.7, "H3": 0.05, "C4": -0.94, "C5": -0.05, "H6": 0.05, "C7": -0.03, "H8": 0.03, "C9": -1.72}, "work_function_eV": {"clean": 4.68, "with_it": 4.35}, "d_band_centre_of_the_bonded_atoms_when_clean_eV": 1.09, "largest_move_of_a_slab_atom_Å": 0.87, "wavenumbers_cm-1": "171i 160 202 293 311 343 365 402 419 465 539 585 617 682 742 819 862 1000 1060 1090 1128 1158 1331 1405 3004 3019 3036", "structure_Å": "C1 0.00 0.00 -0.20; C2 -0.81 0.28 0.97; H3 -0.41 0.56 1.96; C4 -2.25 1.72 0.63; C5 -3.13 1.92 1.75; H6 -2.73 1.85 2.77; C7 -4.47 2.17 1.56; H8 -5.11 2.30 2.44; C9 -5.07 2.23 0.21; Ti(s) -0.96 -0.95 -1.90; Ti(s) 1.86 -1.54 -0.92; Ti(s) -0.97 1.94 -0.83; Si(s) 1.58 1.03 -0.36; Si(s) -2.51 -0.22 0.37; Ti(s) -4.02 2.90 -1.77; Ti(s) -7.03 2.11 -0.93; Si(s) -4.98 0.61 -0.76; Si(s) -5.59 4.08 0.13"}}, "notes_on_the_results": {"doubts": ["CCHCHCCHC* moves an atom of the slab by 0.77 Å, so it doesn't simply lie on the face as that was cut.", "CCHCHC* moves an atom of the slab by 0.94 Å, so it doesn't simply lie on the face as that was cut.", "The top moves an atom of the slab by 0.87 Å, so it doesn't simply lie on the face as that was cut."]}, "run_times": ["a search for a fragment's poses with the learned potential PET-MAD (81 atoms): 622 s on 16 vCPUs (AMD EPYC).", "a search for a step's saddles with the learned potential PET-MAD (81 atoms): 386 s on 16 vCPUs (AMD EPYC).", "rev-vdW-DF2 search for a saddle and its ends in our DFT code, with the learned potential PET-MAD choosing the steps, 2 runs (81 atoms): 318 to 910 s each on 16 vCPUs (AMD EPYC).", "rev-vdW-DF2 relaxation of a slab in our DFT code (72 atoms): 25 s on 16 vCPUs (AMD EPYC).", "rev-vdW-DF2 single point on a slab in our DFT code, with a search for lower electronic states, 3 runs (72 to 81 atoms): 15 to 231 s each on 16 vCPUs (AMD EPYC).", "r²SCAN+rVV10 single point on a slab in our DFT code, with a search for lower electronic states, 2 runs (72 to 81 atoms): 68 to 107 s each on 16 vCPUs (AMD EPYC).", "optB88-vdW single point on a slab in our DFT code, with a search for lower electronic states, 2 runs (72 to 81 atoms): 23 to 52 s each on 16 vCPUs (AMD EPYC).", "RPBE single point on a slab in our DFT code, with a search for lower electronic states, 2 runs (72 to 81 atoms): 24 to 31 s each on 16 vCPUs (AMD EPYC).", "searches for saddles and their ends with a learned potential, and not DFT (81 atoms): 28 s on one shared H100.", "rev-vdW-DF2 force constants of an adsorbate by finite differences in our DFT code, 2 runs (81 atoms): 312 to 396 s each on 16 vCPUs (AMD EPYC)."]}